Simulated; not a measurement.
{"property": "binding energies and charge levels of a defect pair", "host": "wurtzite GaN", "formula": "GaN", "space_group": "P6_3mc", "defect": "Al on a site of Ga next to an interstitial Be", "symbol": "Al_Ga–Be_i", "method": "The defects' values and the gaps are calculated by DFT, and not measured. The main ones are the hybrid HSE06's, with r²SCAN's beside them where those were obtained. The program is the DFT code, a plane-wave PAW code, at 420 eV, with one mean-value k-point in each supercell. In every functional the cell is held at r²SCAN's lattice, and the host's sites and the distances between them are r²SCAN's. At each charge r²SCAN relaxed many starts in the small cell (sites, bonds made or broken, spins and random moves), and the best of those in the main cell. HSE06 then relaxed the best few at the charges that might be stable, with further starts where a carrier might settle on one atom. Charged cells have Kumagai and Oba's correction (Phys. Rev. B 89, 195205), by our own code, with the static permittivity. Band edges are the perfect crystal's in the same functional, a hybrid's from a coarse mesh plus r²SCAN's change to a fine one, and they aren't shifted to the measured gap. As a check of the size, r²SCAN's lowest structures were relaxed again in the large cell. There is no spin–orbit coupling, dispersion term or vibrational energy. Each run's spin is collinear and fixed. Open shells with no net spin were tried only on dangling bonds in a covalent crystal, or where some moments had turned over by themselves. Holes on separate anions were mostly tried only with parallel spins, so their net spin is undecided.", "known_error": "Against 60 measured levels of pairs, most of them in Si and none a deep one in an oxide, this method's HSE06 missed by 0.09 eV on average and by at most 0.42, so close levels or spins may be in the wrong order, and 14 of the 60 came out metastable or at or beyond a band's edge. Against 18 measured binding energies HSE06 missed by 0.21 eV on average and by at most 0.74, nearly always binding too strongly. Other functionals' values weren't checked against measurements. Levels in wide-gap oxides and nitrides are probably less sure, since they move with the share of exact exchange. The large cell moved about 95% of r²SCAN's levels and bindings by 0.09 eV or less, though it tends to move a layered host's further. Searching 61 defects again, with three times the random moves, found a lower state in HSE06 for 5 of them, by 0.2 to 0.5 eV, and at 7 of 183 stable charges.", "definitions": "The two parts are nearest neighbours of their kinds of site, and an interstitial lies beside its partner or on an atom beside it. A binding energy is the separate parts' energy less the pair's, so it's positive where they attract. At a fixed charge the parts share it in the cheapest way that their counted states allow, which may leave a hole (h⁺) or an electron (e⁻) to the crystal. At a given Fermi level each has its own stable charge, and electrons come and go at that level. A neutral defect is the lowest of its neutral state and its charged ones with their carriers given to the crystal, at the band's edge or self-trapped. Each charge has the lowest sites, shape and spin that were found for it, so a level may join states on unlike sites. Levels are thermodynamic. Stable charges, structures and unlabelled values are HSE06's. A level at or just beyond an edge is of a localised state, and may lie inside the real gap, above all where HSE06's is too narrow. Another functional's values are for the same charges, from its own valence band, and may lie outside its own gap. They're left out where no such state was obtained in it, or its lowest isn't counted. A state isn't counted if a carrier has over 30% of its weight spread on the far half of the atoms, so shallow, hydrogen-like levels are missing, and such a donor or acceptor shows as charged across the gap. Nor is one in which the host breaks down at an extreme charge, by joining its anions with more holes than the parts bring or by further atoms leaving their sites, though most that have a milder charge's shape do count, as do most pairs with v_O at +2. Such states weren't searched in full. A state's energy is its cell's less the perfect cell's, with its electrons exchanged at the valence band's top and no reservoir for its atoms. Its nearest atoms are in Å from its middle. An atom's moment is the spin in its share of the cell, which can be a neighbour's dangling bond's. A small v is a vacancy.", "notes_with_values_in_HSE06_unless_they_name_another_method": [], "band_gap_eV": {"HSE06": 3.2, "r2SCAN": 2.35}, "binding_energies": {"at_fixed_charge": [{"reaction": "Al_Ga(0) + Be_i(+2) → Al_Ga–Be_i(+2)", "binding_eV": {"HSE06": 0.01, "r2SCAN": -0.01, "r2SCAN_in_the_large_cell": -0.01}}], "by_fermi_level_in_HSE06": [{"fermi_level": "the valence band's top", "reaction": "Al_Ga(0) + Be_i(+2) → Al_Ga–Be_i(+2)", "binding_eV": {"HSE06": 0.01}}, {"fermi_level": "mid-gap", "reaction": "Al_Ga(0) + Be_i(+2) → Al_Ga–Be_i(+2)", "binding_eV": {"HSE06": 0.01}}, {"fermi_level": "the conduction band's bottom", "reaction": "Al_Ga(0) + Be_i(+2) → Al_Ga–Be_i(+2)", "binding_eV": {"HSE06": 0.01}}], "between_neutral_defects_in_HSE06": {"binding_eV": {"HSE06": 0.01}, "with_their_carriers_in_the_crystal": ["Al_Ga–Be_i(+2)", "Be_i(+2)"]}}, "stable_charges_in_HSE06": [2], "charge_transition_levels": [], "levels_at_or_just_beyond_an_edge_in_HSE06": [{"transition": "(+2/+1)", "above_valence_band_eV": {"HSE06": 3.26, "r2SCAN": 2.6}, "below_conduction_band_in_HSE06_eV": -0.06}], "parts_alone": {"Al_Ga": {"stable_charges_in_HSE06": [0], "charge_transition_levels": []}, "Be_i": {"stable_charges_in_HSE06": [2], "charge_transition_levels": []}}, "states": [{"method": "HSE06", "charge": 2, "stable_for_fermi_levels_eV": [0.0, 3.2], "net_spin_μB": 0, "structure": "One Be lies between the sites, with 3 N at 1.67 Å, 1 Al at 2.24 Å and 5 Ga at 2.26 to 2.59 Å. One Al lies on a 4-fold site of Ga, with 4 N at 1.83 to 1.96 Å and 1 Be at 2.24 Å. Those two atoms are 2.24 Å apart.", "energy_eV": {"HSE06": 3148.904}, "of_which_Kumagai_Oba_correction_eV": 0.662, "nearest_atoms": ["Be -0.87 0.50 -0.50", "Al 0.87 -0.50 0.50", "N -2.30 1.33 -0.26", "N 0.59 1.28 -0.24", "N -0.82 -1.15 -0.24", "N 2.33 -1.35 -0.22", "N 0.75 -0.44 2.35", "Ga -2.60 -0.52 0.53", "Ga -0.85 2.51 0.53", "Ga -2.47 1.43 -2.30", "Ga 0.76 1.42 -2.29", "Ga -0.85 -1.37 -2.29"], "next_state_found": {"method": "HSE06", "higher_by_eV": {"HSE06": 0.03}, "net_spin_μB": 0, "structure": "One Be lies between the sites, with 3 N at 1.68 to 1.69 Å and 6 Ga at 2.26 to 2.61 Å. One Al lies on a 4-fold site of Ga, with 4 N at 1.89 to 2.03 Å. Those two atoms are 3.71 Å apart."}}, {"method": "HSE06", "charge": 1, "stable_for_fermi_levels_eV": null, "net_spin_μB": 1, "structure": "One Be lies between the sites, with 3 N at 1.74 to 1.75 Å, 5 Ga at 2.30 to 2.42 Å and 1 Al at 2.43 Å. One Al lies on a 4-fold site of Ga, with 4 N at 1.90 to 1.99 Å and 1 Be at 2.43 Å. Those two atoms are 2.43 Å apart. Its largest moments, in μB, are 0.34 on Be.", "energy_eV": {"HSE06": 3152.166}, "of_which_Kumagai_Oba_correction_eV": 0.171}, {"method": "HSE06", "charge": 0, "stable_for_fermi_levels_eV": null, "net_spin_μB": 0, "structure": "One Be lies between the sites, with 3 N at 1.54 to 1.84 Å, 2 Ga at 2.16 to 2.25 Å and 1 Al at 2.34 Å. One Al lies on a 4-fold site of Ga, with 4 N at 1.83 to 1.95 Å and 1 Be at 2.34 Å. Those two atoms are 2.34 Å apart. Of the host's other atoms, these have drawn together: Ga–Ga from 3.18 to 2.35 Å. Of the host's other atoms, these have drawn apart: Ga–N from 1.95 to 3.15 Å and Ga–N from 1.95 to 2.86 Å.", "energy_eV": {"HSE06": 3155.601}, "of_which_Kumagai_Oba_correction_eV": 0}], "search": {"charges_tried": [-2, -1, 0, 1, 2, 3, 4], "r2SCAN_relaxations_in_the_small_cell": 387, "r2SCAN_relaxations_in_the_main_cell": 36, "HSE06_relaxations": 10}, "host_crystal": {"lattice": "relaxed in r²SCAN", "primitive_cell_Å": ["3.1830 0.0000 0.0000", "-1.5915 2.7566 0.0000", "0.0000 0.0000 5.1833"], "atoms_Å": ["Ga 0.0000 1.8377 0.0001", "Ga 1.5915 0.9189 2.5917", "N 0.0000 1.8377 1.9530", "N 1.5915 0.9189 4.5447"], "static_permittivity_in_r2SCAN_xx_yy_zz": [9.6, 9.6, 10.6], "supercells": {"small": {"atoms": 72, "nearest_image_Å": 9.9}, "main": {"atoms": 156, "nearest_image_Å": 12.6, "matrix": [[3, -1, 1], [-2, -3, 2], [1, -2, -2]], "k_point": [0.23, 0.27, 0.25]}, "large": {"atoms": 312, "nearest_image_Å": 16.4}}}, "run_times": ["search of many r²SCAN relaxations, four at a time, in the small cell, 11 runs (72 to 73 atoms): 632 to 1,441 s each on 16 vCPUs (AMD EPYC).", "r²SCAN relaxation, in the main cell, 37 runs: 49 to 303 s each on 8 vCPUs (AMD EPYC, Intel Xeon).", "HSE06 band edges, in the primitive cell (4 atoms): 11 s on 32 vCPUs (AMD EPYC).", "r²SCAN band edges, in the primitive cell, 2 runs (4 atoms): 6 to 9 s each on 32 vCPUs (AMD EPYC).", "HSE06 relaxation, in the main cell, 11 runs: 6 to 15 s each on one H100.", "r²SCAN relaxation, in the large cell: 58 s on 32 vCPUs (AMD EPYC).", "r²SCAN relaxation, in the large cell, 2 runs: 6 to 14 s each on one H100."]}